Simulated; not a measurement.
{"formula": "MgTiIrPt", "space_group": "I-4m2", "property": "orbital make-up of the electronic states", "method": {"name": "r²SCAN, with Löwdin's projections of the states", "program": "our DFT code", "known_error": "In our tests on 61 crystals, our DFT code and VASP agreed within 0.05 eV on a centre and 1 point on a share nine times in ten, but another choice of orbitals often changes a share by 10 to 60% of itself, and typically moves a centre by 0.1 eV, or by 0.3 for an early metal's d and 0.7 for a metal's p."}, "notes": ["Our DFT code projects the states on free atoms' orbitals, made orthogonal by Löwdin's method, and our own script averages over energy, so counts and shares are approximate.", "A shell's centre is the mean energy of the middle 80% of its filled states, over all its element's atoms, and its marks are the means around their 10% and 90% points. Its count includes its share of the bonds, so a formally empty shell has one too.", "Energies are from the Fermi level, and states are counted down to −12 eV, or −17 for Ti 3d. A shell may have gaps between its marks, so its centre is a mean and needn't be a level. Weight in a distant band can pull a mark far out, and the centre too.", "Densities of states are of both spins, and are converged to about 5%, except beside narrow peaks and in dips. Those at the Fermi level are averaged over about 0.1 eV, so beside a steep edge they take in its tail.", "The rest of the states lies in shells that aren't named, such as most elements' outer s, or in no orbital, as between the atoms. Most metals' empty p shells aren't projected on, so their neighbours' counts and shares take in part of that weight.", "These states are calculated without spin–orbit coupling, which would split Ir 5d and Pt 5d."], "structure": {"cell": {"a": 4.167, "c": 6.915}, "sites": [["Mg", "2a", 0, 0, 0], ["Ti", "2b", 0, 0, 0.5], ["Ir", "2c", 0, 0.5, 0.25], ["Pt", "2d", 0, 0.5, 0.75]], "relaxed_in": "r²SCAN", "starting_structure": "a calculated one from the Alexandria database"}, "values": {"filled_shells": {"Ti 3d": {"electrons_per_atom": 2.9, "centre_eV": -2.9, "lower_mark_eV": -5.5, "upper_mark_eV": -0.6}, "Ir 5d": {"electrons_per_atom": 8.2, "centre_eV": -3.13, "lower_mark_eV": -5.2, "upper_mark_eV": -1.7}, "Pt 5d": {"electrons_per_atom": 9.0, "centre_eV": -4.24, "lower_mark_eV": -5.6, "upper_mark_eV": -2.2}}, "states_at_the_fermi_level_per_eV_per_atom": 0.27, "mean_states_per_eV_per_atom_in_ranges_from_the_fermi_level": {"−1.5 to 0 eV": 0.38, "−0.3 to 0 eV": 0.26, "0 to 0.3 eV": 0.3, "0 to 1.5 eV": 0.93}, "shares_at_the_fermi_level_percent": {"Ti 3d": 46, "Ir 5d": 16, "Pt 5d": 11, "the rest": 27}, "states_at_the_fermi_level_per_eV_per_atom_of_its_element": {"Ti 3d": 0.49, "Ir 5d": 0.17, "Pt 5d": 0.12}}, "ground_state": {"method": "r²SCAN", "program": "our DFT code", "energy_above_hull_meV_per_atom": 50, "magnetic_order": "none"}, "notes_on_the_results": {"notes": ["Within 1.5 eV of the Fermi level the density of states, per eV and atom and averaged over about 0.1 eV, is highest (1.95) at +1.40 eV. Within 1.5 eV of the Fermi level it is lowest (0.26) at −0.15 eV."]}, "run_times": {"this_property": ["Our DFT code, r²SCAN single point with density of states (4 atoms, 10×10×10 k-mesh, 19×19×19 k-mesh for the density of states): 44 s on 4 vCPUs (AMD EPYC)."]}}